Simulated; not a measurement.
{"formula": "YCo6P4", "space_group": "P-6m2", "property": "electric field gradients and quadrupole couplings", "method": {"name": "r²SCAN", "program": "dft", "known_error": "In our tests on 74 crystals, none a known magnet or with a U, 83 quadrupole couplings lay typically 10% from the measured ones, but small ones can be far off, and in four salts with nearly degenerate d orbitals Fe's Mössbauer splittings were mostly 1.6 to 3 times too large."}, "notes": ["The gradients are for atoms at rest. Vzz is the tensor's principal value of largest size. A coupling is the size of eQVzz/h, for the isotope's tabulated quadrupole moment Q (Stone, IAEA, INDC(NDS)-0833, 2021). A site's number counts its element's sites in the structure's order.", "The remaining notes are on the crystal's structure and ground state.", "r²SCAN puts the magnetic metals Cr, Fe and Co too low in energy beside many of their compounds, so one that has been made can seem unstable, most of all where that element is among its competing phases.", "r²SCAN can give a metal moments that are too large, or that the real one lacks, and can choose the wrong order."], "caution": "Some of these results are doubtful; see the notes after them.", "values": {"sites": {"Y": {"Vzz_1e21_V_per_m2": -4.36, "asymmetry": 0.05}, "Co1": {"Vzz_1e21_V_per_m2": -1.57, "asymmetry": 0.28, "isotope": "59Co", "quadrupole_coupling_size_MHz": 16.0, "highest_NQR_line_MHz": 3.4}, "Co2": {"Vzz_1e21_V_per_m2": -1.05, "asymmetry": 0.7, "isotope": "59Co", "quadrupole_coupling_size_MHz": 10.7, "highest_NQR_line_MHz": 2.17}, "P1": {"Vzz_1e21_V_per_m2": -0.71, "asymmetry": 0.33}, "P2": {"Vzz_1e21_V_per_m2": 2.65, "asymmetry": 0.27}}}, "structure": {"cell": {"a": 6.495, "c": 3.528}, "sites": [["Y", "1a", 0, 0, 0], ["Co", "3j", 0.533, 0.467, 0], ["Co", "3k", 0.203, 0.797, 0.5], ["P", "1c", "1/3", "2/3", 0], ["P", "3k", 0.8098, 0.1902, 0.5]], "relaxed_in": "r²SCAN", "starting_structure": "a calculated one from the Alexandria database"}, "ground_state": {"method": "r²SCAN", "program": "dft", "energy_above_hull_meV_per_atom": 33, "magnetic_order": "antiferromagnetic"}, "notes_on_the_results": {"notes": ["By Löwdin's projections, Co1's d orbitals hold 7.99 electrons, and dxy + dx²−y² − (dxz + dyz)/2 − dz² is −0.03, with z along the axis of Vzz; Co2's d orbitals hold 7.98 electrons, and dxy + dx²−y² − (dxz + dyz)/2 − dz² is +0.05, with z along the axis of Vzz. These counts move charge from anions to cations, so they compare only between sites with like neighbours, and to about 0.03 electron. A positive imbalance makes Vzz more positive, but uneven p orbitals, which aren't counted, often outweigh it.", "At Y, P1 and P2, a coarser mesh of k-points may change the gradient by up to a quarter, or by 0.04 × 10²¹ V/m² where it is small.", "The gradients are those of the magnetic state, whose order, uneven filling of the orbitals or slight distortion can give a site a gradient or an asymmetry that the structure's symmetry forbids. Where it makes a site's atoms differ, the largest is given. Vzz runs from −1.57 to +1.34 at Co1, from ±0.66 to 1.05 at Co2 and from +2.43 to +2.65 at P2. An NQR line leaves out the hyperfine field of that order, which would split it."]}, "run_times": {"this_property": ["r²SCAN single point with electric field gradients, 2 runs (22 atoms, spin-polarised): 3.1 min (360 k-points) and 5.2 min (728 k-points) on 16 vCPUs (AMD EPYC).", "r²SCAN single point (22 atoms, 448 k-points, spin-polarised): 4.5 min on 16 vCPUs (AMD EPYC).", "Together these used 3.4 vCPU-hours."]}}